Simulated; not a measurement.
{"formula": "Y4CSe3", "space_group": "Cmmm", "property": "plasma frequency and Fermi velocity", "method": {"name": "r²SCAN", "program": "The DFT code and BoltzTraP2 26.3.1", "known_error": "In our tests on 28 metals, its plasma frequencies missed the measured ones by 13% in the median and were mostly too high, most of all in the magnets Fe and FeSn, at 1.7 and 2.6 times the measured."}, "notes": ["BoltzTraP2 interpolated the bands from 501 irreducible k-points. The sums over the Fermi surface are at 300 K, without spin–orbit coupling. The plasma frequency is Drude's, unscreened. All electrons are taken to have one mean free path λ, which isn't calculated. Correlations that make electrons heavier are left out."], "values": {"plasma_frequency_eV": 3.15, "rms_fermi_velocity_1e5_m_per_s": 5.35, "resistivity_times_mean_free_path_1e-16_ohm_m2": 27.8, "lowest_plasma_frequency_eV": 2.98, "highest_plasma_frequency_eV": 3.25, "resistivity_times_mean_free_path_along_best_axis_1e-16_ohm_m2": 25.9, "resistivity_times_mean_free_path_along_worst_axis_1e-16_ohm_m2": 30.9}, "structure": {"cell": {"a": 8.076, "b": 11.277, "c": 3.904}, "sites": [["Y", "4g", 0.2891, 0, 0], ["Y", "4j", 0, 0.2771, 0.5], ["C", "2c", 0.5, 0, 0.5], ["Se", "2d", 0, 0, 0.5], ["Se", "4e", 0.25, 0.25, 0]], "relaxed_in": "r²SCAN", "starting_structure": "a calculated one from the Alexandria database"}, "ground_state": {"method": "r²SCAN", "program": "dft", "energy_above_hull_meV_per_atom": 12, "magnetic_order": "none"}, "notes_on_the_results": {"notes": ["The plasma frequency is 3.25 eV along c, 3.22 along a and 2.98 along b, with a root mean square of 3.15. On their own k-mesh, these sums have 0.29 states per eV and atom at the Fermi level.", "The resistivity times λ is 25.9 × 10⁻¹⁶ Ω m² along a, 27.2 along c and 30.9 along b, with a harmonic mean of 27.8."]}, "run_times": {"this_property": ["r²SCAN single point with band energies (8 atoms, 250 k-points, bands at 81 k-points): 18 s on 4 vCPUs (Intel Xeon).", "r²SCAN single point with band energies, 4 runs (8 atoms, 250 k-points): from 8 s (bands at 501 k-points) to 13 s (bands at 320 k-points) on 16 vCPUs, summing to 44 s.", "BoltzTraP2, band interpolation and Boltzmann transport, 3 runs (8 atoms, 2 bands): from 3 s (81 irreducible k-points) to 4 s (501 irreducible k-points) on 4 vCPUs (AMD EPYC), summing to 10 s.", "Together these used 14 vCPU-minutes."]}}